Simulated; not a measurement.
{"formula": "Rb3Li2PuF9", "space_group": "P-3m1", "property": "band gap", "method": {"name": "HSE06, without phonons or spin–orbit coupling", "program": "dft", "known_error": "We have no test on such magnets, and in our tests on four magnetic dioxides of actinides HSE06 missed the measured gap by 0.3 eV on average."}, "notes": ["Spin–orbit coupling, which is left out, splits a partly filled f shell, and may change this gap markedly.", "The remaining notes are on the crystal's structure and ground state.", "A partly filled 5f shell has several states in r²SCAN, and a calculation can end in one that is up to 0.1 eV per atom above the lowest, with another gap and another ranking of the magnetic orders.", "r²SCAN puts the filled 5f levels of plutonium too high and the empty ones too low, so the real gap may be much wider than r²SCAN's, as it was by 1.5 to 2 eV in our tests of three dioxides.", "r²SCAN can choose the wrong magnetic order, or give one to a crystal that really has none."], "caution": "The crystal's structure or ground state is in some doubt; see the notes after the results.", "values": {"band_gap_eV": 3.99, "gap_type": "direct", "valence_top_at": "A", "conduction_bottom_at": "A", "least_direct_gap_eV": 3.99, "band_gap_with_spin_orbit_eV": null}, "structure": {"cell": {"a": 5.931, "c": 7.846}, "sites": [["Rb", "1a", 0, 0, 0], ["Rb", "2d", "1/3", "2/3", 0.2759], ["Li", "2d", "1/3", "2/3", 0.8914], ["Pu", "1b", 0, 0, 0.5], ["F", "3e", 0.5, 0, 0], ["F", "6i", 0.1654, 0.8346, 0.6682]], "relaxed_in": "r²SCAN", "starting_structure": "a calculated one from the Alexandria database"}, "ground_state": {"method": "r²SCAN", "program": "dft", "energy_above_hull_meV_per_atom": 69, "band_gap_eV": 1.43, "band_gap_with_spin_orbit_eV": 1.49, "magnetic_order": "ferromagnetic", "kind_of_order_is_decided_in_this_method": false}, "notes_on_the_results": {"notes": ["Both edges belong to the majority spin.", "The valence bands are as high at K, to within 0.01 eV.", "HSE06 with spin–orbit coupling isn't set up here for magnets. The change that the coupling makes in r²SCAN would leave a gap of 4.05 eV, but what it does to this partly filled shell there needn't hold in HSE06.", "The remaining notes are on the crystal's structure and ground state.", "The ground state's moments on plutonium are the spins alone, without the orbital moments that spin–orbit coupling brings. The real moments on plutonium, and their order, may be quite different, or they may vanish.", "The magnetic order is undecided, since the lowest states are too close to rank with confidence."]}, "run_times": {"this_property": ["HSE06 single point with band energies, 2 runs (15 atoms, 36 k-points, bands at 3 k-points, spin-polarised): 2.1 to 2.4 min each on 16 vCPUs (Intel Xeon).", "PBEsol+U single point, 2 runs (15 atoms, 18 k-points, spin-polarised): 9 to 10 s each on 4 vCPUs (Intel Xeon).", "PBEsol+U search for the lowest filling of the orbitals (15 atoms, 18 k-points, spin-polarised, light settings): 51 s on 4 vCPUs (Intel Xeon).", "Together these used 77 vCPU-minutes."]}}